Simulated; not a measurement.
{"formula": "Ba3Ti2O7", "space_group": "Fmm2", "property": "effective masses", "method": {"name": "r²SCAN without spin–orbit coupling or phonons, as the bare bands' conductivity masses, averaged over each edge's carriers at 300 K", "program": "The DFT code and BoltzTraP2 26.3.1"}, "notes": ["A carrier's mass is the harmonic mean over directions.", "The distance to the next band is the least at one k-point, among the states within 0.1 eV of the edge.", "Values are capped at 50 mₑ. A heavier mass is only rough, and the interpolation's noise can make it far too light.", "Coordinates of k are in the reciprocal axes of the conventional cell.", "The remaining notes are on the crystal's structure and ground state.", "The gap in r²SCAN is typically 20 to 30% too narrow, by our tests."], "caution": "Some of these results are doubtful; see the notes after them.", "structure": {"cell": {"a": 5.697, "b": 21.234, "c": 5.714}, "sites": [["Ba", "4a", 0, 0, 0], ["Ba", "8c", 0, 0.1835, 0.0013], ["Ti", "8c", 0, 0.0949, 0.4881], ["O", "4a", 0, 0, 0.515], ["O", "8c", 0, 0.1861, 0.5145], ["O", "16e", 0.2449, 0.0945, 0.266]], "relaxed_in": "r²SCAN", "starting_structure": "a calculated one from the Materials Project"}, "values": {"electron_mass_mₑ": 1.3, "electron_masses_by_direction_mₑ": {"along c": 0.69, "along a": 1.1, "along b": "over 50"}, "electron_density_of_states_mass_mₑ": 2.5, "effective_density_of_conduction_states_at_300_K_per_cm3": 1e+20, "conduction_bottom_at": "zone-boundary point k = (0, 1, 0)", "distance_to_the_next_conduction_band_eV": 0.02, "hole_mass_mₑ": 5.0, "hole_masses_by_direction_mₑ": {"along a": 4.0, "along c": 4.1, "along b": 9.6}, "hole_density_of_states_mass_mₑ": 11, "effective_density_of_valence_states_at_300_K_per_cm3": 9e+20, "valence_top_at": "zone-boundary point k = (0, 0, 1)", "distance_to_the_next_valence_band_eV": 0.01}, "ground_state": {"method": "r²SCAN", "program": "dft", "energy_above_hull_meV_per_atom": 5, "magnetic_order": "none"}, "notes_on_the_results": {"notes": ["Electrons, whose edge lies at the zone-boundary point k = (0, 1, 0): 0.69 mₑ along c, 1.11 along a and 390 along b, with a harmonic mean of 1.28. Their density-of-states mass, with all bands and valleys, is 2.51 mₑ. At the edge's own wavevector, the next band lies 0.04 eV higher. Among the states within 0.1 eV of the edge, that vertical distance falls to about 0.02 eV."], "on_the_method": {"known_error": "We have no test on bands as narrow as its holes', whose masses depend strongly on the functional, and whose real carriers often hop as small polarons, while in our tests the electrons' masses of 12 semiconductors were 8% off HSE06's."}}, "run_times": {"this_property": ["r²SCAN single point with band energies, 2 runs (12 atoms, 64 k-points): 12 s (bands at 60 k-points) and 21 s (bands at 40 k-points) on 4 vCPUs (AMD EPYC).", "r²SCAN single point with band energies, 4 runs (12 atoms, 64 k-points): from 16 s (bands at 320 k-points) to 30 s (bands at 251 k-points) on 16 vCPUs, summing to 89 s.", "BoltzTraP2, band interpolation and Boltzmann transport (12 atoms, 10 bands, 604 irreducible k-points): 32 s on 4 vCPUs (AMD EPYC).", "Together these used 28 vCPU-minutes."]}}